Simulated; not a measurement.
{"formula": "AcMoN3", "space_group": "C2/c", "property": "Bader charges", "method": {"name": "r²SCAN, with Bader's analysis of the density", "program": "our DFT code", "known_error": "In our tests on over 100 crystals, our DFT code's and VASP's mean charges of an element differed by 0.01 e in the median, and by about 0.3 e at most, in perchlorates, where our DFT code's match a calculation with all the electrons."}, "notes": ["Sites are numbered by element in the order of the structure's list, and are given only where an element's atoms differ by 0.05 e or more.", "A Bader charge is not an oxidation state: in a salt it's usually smaller, and in an alloy it also counts how the atoms share the space.", "Our own script averages the atoms' charges, and gives any maximum of the density on a bond between two like atoms of a non-metal or metalloid to those atoms.", "The values leave out spin–orbit coupling.", "The remaining notes are on the crystal's structure and ground state.", "The gap in r²SCAN is typically 20 to 30% too narrow, by our tests."], "structure": {"cell": {"a": 10.818, "b": 10.572, "c": 6.334, "beta": 106.02}, "sites": [["Ac", "4e", 0, 0.0951, 0.25], ["Ac", "4e", 0, 0.6778, 0.25], ["Mo", "8f", 0.2103, 0.4116, 0.2608], ["N", "8f", 0.1168, 0.1125, 0.6579], ["N", "8f", 0.1331, 0.2693, 0.1519], ["N", "8f", 0.1567, 0.4757, 0.5139]], "relaxed_in": "r²SCAN", "starting_structure": "a calculated one from the Alexandria database"}, "values": {"mean_charges_e": {"Ac": 2.18, "Mo": 2.19, "N": -1.46}, "charges_of_unlike_sites_e": {"N1": -1.51, "N2": -1.38, "N3": -1.49}, "mean_basin_volumes_Å3": {"Ac": 22.5, "Mo": 12.4, "N": 17.4}}, "ground_state": {"method": "r²SCAN", "program": "our DFT code", "energy_above_hull_meV_per_atom": 17, "magnetic_order": "none"}, "run_times": {"this_property": ["Our DFT code, r²SCAN single point with Bader charges (20 atoms, 120 k-points): 30 s on 16 vCPUs (Intel Xeon)."]}}